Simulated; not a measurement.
{"formula": "RuO(SO4)", "space_group": "C2/c", "property": "band gap and magnetic moments under pressure", "method": {"name": "r²SCAN, from cells of slightly less and more volume with the shape and atoms relaxed, at 0 K", "program": "dft", "known_error": "In our tests of r²SCAN on nine mostly stiff crystals without moments, the gap's dE/d ln V was on average 1.0 eV from the measured one and its dE/dP 7 meV per GPa, though a soft crystal's error per GPa can be many times that, and those tests say nothing of a magnet's slopes."}, "notes": ["The remaining notes are on the crystal's structure and ground state.", "r²SCAN can choose the wrong magnetic order, or give one to a crystal that really has none."], "caution": "Some of these results are doubtful; see the notes after them.", "values": {"gap_slope_with_pressure_meV_per_GPa": 1.1, "gap_slope_with_log_volume_eV": -0.07, "least_direct_gap_slope_with_log_volume_eV": 0.36, "log_moment_slope_with_log_volume": 0.34, "hydrostatic_bulk_modulus_GPa": 64.9}, "structure": {"cell": {"a": 7.299, "b": 7.083, "c": 7.156, "beta": 119.5}, "sites": [["Ru", "4a", 0, 0, 0], ["S", "4e", 0, 0.3949, 0.25], ["O", "4e", 0, 0.9433, 0.25], ["O", "8f", 0.0139, 0.2803, 0.4292], ["O", "8f", 0.1807, 0.4734, 0.8326]], "relaxed_in": "r²SCAN", "starting_structure": "a calculated one from the Alexandria database"}, "ground_state": {"method": "r²SCAN", "program": "dft", "energy_above_hull_meV_per_atom": 9, "band_gap_eV": 0.85, "magnetic_order": "antiferromagnetic"}, "notes_on_the_results": {"notes": ["With 2% less and more volume (steps of 0.02 in ln V), and the shape and atoms relaxed, in the same magnetic order, the pressure changes by +1.39 and −1.21 GPa, which is a bulk modulus of 64.9 GPa. Each 1% of volume changes a by 0.13%, b by 0.79% and c by 0.06%, and the angles too.", "The r²SCAN gap changes by +2 meV when squeezed and by −1 meV when stretched, so dE/d ln V is −0.07 eV and dE/dP is 1.1 meV per GPa.", "The least direct gap changes by −8 meV when squeezed and by +7 meV when stretched, so its dE/d ln V is 0.36 eV and its dE/dP is −5.5 meV per GPa.", "The integral of the spin density's size, which is 0.15 μB per atom, changes by −0.75% when squeezed and by +0.60% when stretched, so d ln m/d ln V is 0.34.", "A slope of under 1 eV in the volume is within the method's error, so even its sign is unsure.", "The remaining notes are on the crystal's structure and ground state.", "The crystal lies 9 meV per atom above another structure of this formula, one from our own calculations in space group C2/c too but with its atoms arranged differently.", "Without a U, the gap in r²SCAN of a compound with moments on an open d shell can be several times too narrow.", "The ground state leaves out spin–orbit coupling, which is strong on Ru, and can change or remove the moments, and with them the order and any gap."]}, "run_times": {"this_property": ["r²SCAN relaxation in a fixed cell, 7 runs (28 atoms, 120 k-points, spin-polarised): from 17 s (1 step) to 56 s (7 steps) on 16 vCPUs (AMD EPYC), summing to 4.3 min.", "r²SCAN single point with band energies, 3 runs (28 atoms, 120 k-points, spin-polarised): from 23 s to 27 s (both of those: bands at 57 k-points) on 16 vCPUs (AMD EPYC), summing to 77 s.", "Together these used 89 vCPU-minutes."]}}